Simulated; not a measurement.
{"formula": "CaYInBr6", "space_group": "P-31c", "property": "orbital make-up of the electronic states", "method": {"name": "r²SCAN+rVV10, with Löwdin's projections of the states", "program": "our DFT code", "known_error": "In our tests on 61 crystals, our DFT code and VASP agreed within 0.05 eV on a centre and 1 point on a share nine times in ten, but another choice of orbitals often changes a share by 10 to 60% of itself, and typically moves a centre by 0.1 eV, or by 0.3 for an early metal's d and 0.7 for a metal's p."}, "notes": ["Our DFT code projects the states on free atoms' orbitals, made orthogonal by Löwdin's method, and our own script averages over energy, so counts and shares are approximate.", "A shell's centre is the mean energy of the middle 80% of its filled states, over all its element's atoms, and its marks are the means around their 10% and 90% points. Its count includes its share of the bonds, so a formally empty shell has one too.", "Energies are from the valence-band top, and states are counted down to −17 eV. A shell may have gaps between its marks, so its centre is a mean and needn't be a level. Weight in a distant band can pull a mark far out, and the centre too.", "The shares of the highest filled and the lowest empty state are means over any states that are degenerate with them. Those within 0.3 eV can differ, since a flatter band nearby can outweigh that state.", "The rest of the states lies in shells that aren't named, such as most elements' outer s, or in no orbital, as between the atoms. Most metals' empty p shells aren't projected on, so their neighbours' counts and shares take in part of that weight.", "The empty d shell of Ca is projected on for the shares, and not for the counts.", "The d shells of Ca and Y are wide enough to take in part of the neighbours' states, so their weight in the filled states can be too high.", "These states are calculated without spin–orbit coupling, which would split Br 4p and In 5p.", "The remaining notes are on the crystal's structure and ground state.", "The gap of a halide in r²SCAN+rVV10 is typically 25 to 35% too narrow, by our tests."], "values": {"filled_shells": {"Y 4d": {"electrons_per_atom": 1.7, "centre_eV": null, "lower_mark_eV": null, "upper_mark_eV": -2.0}, "In 5s": {"electrons_per_atom": 2.0, "centre_eV": -2.26, "lower_mark_eV": -4.5, "upper_mark_eV": -0.3}, "In 5p": {"electrons_per_atom": 0.8, "centre_eV": null, "lower_mark_eV": null, "upper_mark_eV": -2.2}, "Br 4p": {"electrons_per_atom": 5.5, "centre_eV": -2.55, "lower_mark_eV": -3.6, "upper_mark_eV": -1.7}}, "shares_within_0.3_eV_of_the_valence_band_top_percent": {"Br 4p": 49, "In 5s": 46, "Y 4d": 1, "Ca 3d": 1, "the rest": 3}, "shares_within_0.3_eV_of_the_conduction_band_bottom_percent": {"Y 4d": 64, "In 5p": 20, "Ca 3d": 6, "Br 4p": 5, "the rest": 5}, "shares_of_the_highest_filled_state_percent": {"Br 4p": 53, "In 5s": 45, "the rest": 2}, "shares_of_the_lowest_empty_state_percent": {"Y 4d": 63, "In 5p": 25, "Ca 3d": 6, "Br 4p": 2, "the rest": 5}}, "structure": {"cell": {"a": 7.354, "c": 13.579}, "sites": [["Ca", "2c", "1/3", "2/3", 0.25], ["Y", "2d", "2/3", "1/3", 0.25], ["In", "2b", 0, 0, 0], ["Br", "12i", 0.0087, 0.3742, 0.6304]], "relaxed_in": "r²SCAN+rVV10", "starting_structure": "a calculated one from the Alexandria database"}, "ground_state": {"method": "r²SCAN+rVV10", "program": "our DFT code", "energy_above_hull_meV_per_atom": 23, "magnetic_order": "none"}, "notes_on_the_results": {"notes": ["Part of Y 4d lies far down, among the s bands, which pull its lower mark down to −13.8 eV, and can pull its centre too, which comes out at −3.99 eV, so neither is given as a value.", "Part of In 5p lies far down, among the s bands, which pull its lower mark down to −14.7 eV, and can pull its centre too, which comes out at −5.03 eV, so neither is given as a value."]}, "run_times": {"this_property": ["Our DFT code, r²SCAN+rVV10 single point with density of states, 2 runs (18 atoms, 48 k-points, 324-point k-mesh for the density of states): 44 to 45 s each on 16 vCPUs (Intel Xeon).", "Of these, the runs added for the analysis of the shells (methods run: r²SCAN+rVV10) used 12 vCPU-minutes.", "Of these, the runs added for the analysis of the band edges (methods run: r²SCAN+rVV10) used 12 vCPU-minutes.", "A calculation may also rest on runs that weren't added for it."]}}